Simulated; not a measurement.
{"formula": "Sc3Ni4Si4", "space_group": "Immm", "property": "relaxed structure and formation energy", "method": {"name": "r²SCAN", "program": "dft", "known_error": "On magnetic metals in our tests, it missed measured formation enthalpies by 0.08 eV per atom and volumes by 2% on average. Its competing phases and elements may have used any of our builds. Put on one zero, their energies agreed within 0.13 meV per atom in nine of ten, but about one magnetic run in fifty ended in another state."}, "notes": ["A learned potential took the relaxation's first steps, and DFT finished it. No distortion of lower symmetry was looked for, except any that an order of spins or orbitals brings, so the crystal may be unstable against one.", "The hull is built from a list of measured and predicted phases of these elements, in the same method. Most of those were relaxed by a learned potential and then loosely by DFT, which in a few left the potential's cell as it was.", "In our tests the cohesive energies of 22 transition metals missed by 0.4 eV per atom on average, and a compound carries its elements' errors in proportion.", "The states at the Fermi level are averaged over about 0.1 eV.", "A label such as Sc1 counts that element's sites, in the structure's order.", "A crystal with this formula and space group has been made, but this one began from another, predicted structure, and needn't have the same arrangement of atoms.", "The formation energy is relative to hcp Sc (ferromagnetic in r²SCAN, unlike the real metal; the moments lower that metal by about 40 meV per Sc atom), ferromagnetic fcc Ni and diamond Si."], "caution": "Some of these results are doubtful; see the notes after them.", "values": {"formation_energy_eV_per_atom": -0.8, "energy_above_hull_meV_per_atom": 63, "cohesive_energy_eV_per_atom": 5.29, "band_gap_eV": 0.0, "states_at_fermi_level_per_eV_per_atom": 0.5, "unenhanced_sommerfeld_coefficient_mJ_per_K2_per_mol_of_atoms": 1.18, "density_g_per_cm3": 5.03, "volume_Å3_per_atom": 14.48, "magnetic_order": "ferromagnetic", "kind_of_order_is_decided_in_this_method": false, "net_moment_μB_per_formula_unit": 0.42, "dimensions_of_bonding": 3, "is_polar": false, "nearest_neighbours_Å": {"Ni–Si": 2.23, "Sc–Si": 2.81, "Sc–Ni": 2.85}, "neighbours": {"Sc1": "4 Ni at 2.85 Å, 8 Si at 2.87 Å and 2 Sc at 3.44 Å", "Sc2": "6 Si (4 at 2.81 and 2 at 2.84 Å), 8 Ni (4 at 2.86, 2 at 2.93 and 2 at 3.21 Å) and 2 Sc at 3.44 Å", "Ni1": "4 Si (2 at 2.27 and 2 at 2.36 Å), 4 Ni at 2.61 Å and 4 Sc (2 at 2.93 and 2 at 3.21 Å)", "Ni2": "3 Si (2 at 2.23 and 1 at 2.26 Å) and 6 Sc (2 at 2.85 and 4 at 2.86 Å)", "Si1": "2 Ni at 2.23 Å, 1 Si at 2.39 Å and 6 Sc (2 at 2.84 and 4 at 2.87 Å)", "Si2": "5 Ni (1 at 2.26, 2 at 2.27 and 2 at 2.36 Å) and 4 Sc at 2.81 Å"}, "lowest_mixture_of_other_formulas": [{"formula": "ScNiSi", "space_group": "Pnma", "share_of_atoms": 0.545, "formation_energy_eV_per_atom": -0.909, "structure_is_from": "the Materials Project"}, {"formula": "ScNi2Si2", "space_group": "I4/mmm", "share_of_atoms": 0.455, "formation_energy_eV_per_atom": -0.806, "structure_is_from": "the Materials Project"}], "energy_above_that_mixture_meV_per_atom": 62}, "structure": {"cell": {"a": 3.436, "b": 3.916, "c": 23.673}, "sites": [["Sc", "2a", 0, 0, 0], ["Sc", "4j", 0.5, 0, 0.3539], ["Ni", "4i", 0, 0, 0.2535], ["Ni", "4j", 0.5, 0, 0.0958], ["Si", "4i", 0, 0, 0.4496], ["Si", "4j", 0.5, 0, 0.1912]], "relaxed_in": "r²SCAN", "before_relaxation": {"source": "a calculated one from the Alexandria database", "space_group": "Immm", "cell": {"a": 3.414, "b": 3.96, "c": 23.907}, "sites": [["Sc", "2a", 0, 0, 0], ["Sc", "4j", 0.5, 0, 0.3547], ["Ni", "4i", 0, 0, 0.2545], ["Ni", "4j", 0.5, 0, 0.0958], ["Si", "4i", 0, 0, 0.4499], ["Si", "4j", 0.5, 0, 0.1908]]}}, "notes_on_the_results": {"notes": ["Another state ties with parallel spins, which are shown by convention.", "The crystal lies 63 meV per atom above another structure of this formula, one from the Materials Project in space group Immm too but with its atoms arranged differently. That structure has a formation energy of −0.863 eV per atom and 14.1 Å³ per atom, and is listed with 11 atoms in its primitive cell. On its own mesh of k-points, that structure's gap is zero in r²SCAN.", "The magnetic order is undecided, since the lowest states are too close to rank with confidence. DFT often gives a metal weak moments that the real one lacks, so this one's may not be real."]}, "run_times": {"relaxation_and_ground_state": ["The learned potential PET-OMat, first guess at the structure, which DFT may not use (11 atoms): 8 s on 4 vCPUs (AMD EPYC).", "r²SCAN single point, 4 runs (11 atoms): from 9 s (200 k-points, light settings) to 28 s (200 k-points, spin-polarised, light settings) on 4 vCPUs (AMD EPYC), summing to 61 s.", "r²SCAN single point, 11 runs (spin-polarised): from 14 s to 46 s (both of those: 22 atoms, 100 k-points, light settings) on 16 vCPUs, summing to 4.6 min.", "r²SCAN relaxation (11 atoms, 256 k-points, spin-polarised, 6 steps): 22 s on 16 vCPUs (Intel Xeon).", "r²SCAN single point with band energies (11 atoms, 720 k-points, bands at 270 k-points, spin-polarised): 26 s on 16 vCPUs (AMD EPYC).", "Together these used 91 vCPU-minutes."]}}